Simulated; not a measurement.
{"formula": "Sr3Fe2(SeO3)6", "space_group": "R-3c", "property": "dielectric response", "method": {"name": "r²SCAN+U (U = 2.5 eV on Fe) finite displacements for the vibrations and the Born charges, by forces and Berry phases, and HSE06 perturbation theory for the electronic permittivity, at 0 K, in its magnetic order", "program": "dft", "known_error": "In our tests of this method on magnetic insulators in which HSE06 gave a value, most of them with a U, the electronic permittivity was typically 5% from the measured one (12 crystals, whose mean errors reached 10%), and the static one typically 7% (15, many measured at room temperature, whose mean errors reached 21%)."}, "notes": ["Perturbation theory here doesn't take r²SCAN with spin, so the electronic permittivity is HSE06's, on the same structure.", "The indices and the reflectance, at normal incidence, hold well below the gap and above the vibrations, and the polarisability is by Clausius and Mossotti's relation. A single permittivity is a mean over directions, and the single index and the reflectance follow from the mean electronic permittivity. The principal indices are listed lowest first, and the birefringence is their spread.", "Tensors have x along a and y in the plane of a and b, and a Born tensor is that of the atom at its site's listed position, with a row for each direction of the field. An element's sites are numbered in the structure's order.", "The listed frequencies are harmonic, at Γ and transverse, with each degenerate set given once. Stability away from Γ wasn't calculated.", "The remaining notes are on the crystal's structure and ground state.", "In our tests on oxides, the gap in r²SCAN with a U missed measured ones by 0.5 eV on average, and was about as often too wide as too narrow.", "r²SCAN+U can choose the wrong magnetic order, or give one to a crystal that really has none."], "values": {"static_permittivity": 8.72, "electronic_permittivity": 3.3, "ionic_permittivity": 5.41, "refractive_index": 1.82, "principal_refractive_indices": [1.751, 1.85, 1.85], "birefringence": 0.099, "reflectance_below_the_gap": 0.084, "electronic_polarisability_Å3_per_formula_unit": 45.9, "static_permittivity_tensor": [[9.36, 0, 0], [0, 9.36, 0], [0, 0, 7.43]], "electronic_permittivity_tensor": [[3.42, 0, 0], [0, 3.42, 0], [0, 0, 3.06]], "born_charges_e": [{"site": "Sr", "mean": 2.58, "tensor": [[3.19, 0, 0], [0, 2.09, 0.11], [0, -0.26, 2.48]]}, {"site": "Fe1", "mean": 3.92, "tensor": [[3.77, 0, 0], [0, 3.77, 0], [0, 0, 4.2]]}, {"site": "Fe2", "mean": 4.34, "tensor": [[4.48, -0.94, 0], [0.94, 4.48, 0], [0, 0, 4.04]]}, {"site": "Se", "mean": 2.7, "tensor": [[2.99, -0.64, -0.59], [-0.01, 3.13, 0.39], [-0.64, 0.74, 1.98]]}, {"site": "O1", "mean": -1.94, "tensor": [[-2.24, 1.08, 0.07], [0.99, -2.2, -0.44], [0.61, -0.78, -1.38]]}, {"site": "O2", "mean": -1.49, "tensor": [[-1.64, 0.35, -0.63], [0.21, -1.51, 0.7], [-0.21, 0.27, -1.34]]}, {"site": "O3", "mean": -1.93, "tensor": [[-1.99, -0.42, 0.87], [-0.77, -1.94, 1.15], [0.66, 0.67, -1.87]]}], "infrared_active_frequencies_cm-1": [67, 82, 88, 96, 104, 108, 114, 128, 138, 140, 153, 157, 158, 168, 189, 189, 195, 208, 235, 237, 255, 268, 269, 291, 293, 318, 334, 345, 398, 406, 429, 446, 494, 496, 510, 638, 644, 655, 709, 724, 731, 841, 849, 852], "permittivity_that_each_adds": [0.13, 0.08, 0.01, 0.07, 0.0, 0.0, 0.03, 0.07, 0.14, 0.19, 0.12, 0.79, 0.2, 0.12, 0.2, 0.02, 0.0, 0.01, 0.07, 0.06, 0.21, 0.35, 0.29, 0.64, 0.0, 0.0, 0.19, 0.0, 0.06, 0.09, 0.19, 0.03, 0.01, 0.12, 0.06, 0.28, 0.12, 0.27, 0.01, 0.11, 0.01, 0.01, 0.02, 0.03], "other_optical_frequencies_cm-1": [55, 63, 74, 79, 88, 102, 104, 109, 112, 117, 125, 130, 135, 138, 146, 147, 148, 152, 153, 160, 163, 172, 173, 175, 193, 195, 209, 214, 214, 217, 218, 239, 253, 253, 272, 277, 294, 298, 308, 311, 344, 365, 396, 399, 399, 407, 428, 449, 454, 456, 481, 498, 505, 511, 527, 637, 655, 685, 726, 732, 741, 754, 757, 797, 802, 840, 846, 858, 861, 863], "highest_polar_longitudinal_frequency_cm-1": 868}, "structure": {"cell": {"a": 8.823, "c": 39.382}, "sites": [["Sr", "18e", 0.4124, 0, 0.25], ["Fe", "6a", 0, 0, 0.25], ["Fe", "6b", 0, 0, 0], ["Se", "36f", 0.0019, 0.2859, 0.8043], ["O", "36f", 0.0386, 0.1973, 0.0313], ["O", "36f", 0.0619, 0.2379, 0.3882], ["O", "36f", 0.0968, 0.2141, 0.2194]], "relaxed_in": "r²SCAN+U (U = 2.5 eV on Fe)", "starting_structure": "a calculated one from the Materials Project"}, "ground_state": {"method": "r²SCAN+U", "program": "dft", "energy_above_hull_meV_per_atom": 0, "magnetic_order": "ferrimagnetic"}, "notes_on_the_results": {"notes": ["Of the 5.41 that the ions add to the mean permittivity, 0.79 comes from the vibration at 157 cm⁻¹ (kinetic energy 44% Sr, 25% O and 24% Se) and 0.64 from that at 291 cm⁻¹ (69% O and 25% Fe). The lowest vibration that adds 0.1 or more is at 67 cm⁻¹ (47% Se, 24% O and 20% Sr), and adds 0.13. The polar vibrations' mean frequency, weighted by what each adds and taken over inverse squares, is 185 cm⁻¹.", "The lowest optical vibration's kinetic energy is 38% Se, 28% O and 28% Sr, and the highest one's 85% O and 15% Se.", "The structure's symmetry forbids piezoelectricity.", "For comparison, the crystal was relaxed again and calculated wholly in PBEsol, with a U of 3.5 eV on Fe. Its volume there is 0.9% smaller. Its gap on the k-mesh is then 2.08 eV. That gives a mean electronic permittivity of 3.88 and a static one of 10.1, with the lowest vibration at 51 cm⁻¹. That relaxation, and any run in PBEsol with phonons or Berry phases, count in this record's times, but not in its values.", "The remaining notes are on the crystal's structure and ground state.", "Its opposed Fe moments are equal, as in an antiferromagnet, and it counts as ferrimagnetic only because no symmetry relates their sites."]}, "run_times": {"this_property": ["r²SCAN+U finite-difference Γ-point phonons with their ground state (58 atoms, 25 k-points, spin-polarised): 23 min on 16 vCPUs (AMD EPYC).", "r²SCAN+U single point with Berry-phase polarisation, 30 runs (58 atoms, 4×4×4 k-mesh, spin-polarised): 46 s to 3.5 min each on 16 vCPUs (AMD EPYC), summing to 85 min.", "HSE06 single point (58 atoms, 2×2×2 k-mesh, spin-polarised): 1.7 min on 16 vCPUs (AMD EPYC).", "HSE06 DFPT permittivity and Born charges with their ground state (58 atoms, 2×2×2 k-mesh, further k-points of its own for the field's response, spin-polarised): 14 min on 32 vCPUs (AMD EPYC).", "PBEsol+U single point, 2 runs (58 atoms, spin-polarised): 15 s (16 k-points) and 23 s (49 k-points) on 16 vCPUs (AMD EPYC).", "PBEsol+U relaxation (58 atoms, 16 k-points, spin-polarised, 6 steps): 28 s on 16 vCPUs (AMD EPYC).", "PBEsol+U single point with band energies, 2 runs (58 atoms, 49 k-points, spin-polarised): 51 s (bands at 20 k-points) and 55 s (bands at 27 k-points) on 16 vCPUs (AMD EPYC).", "PBEsol+U DFPT Γ-point phonons, permittivity and Born charges with their ground state (58 atoms, 25 k-points, further k-points of its own for the field's response, spin-polarised): 13 min on 16 vCPUs (AMD EPYC).", "Together these used 41 vCPU-hours."]}}